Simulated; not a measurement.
{"formula": "Sc2CoAgSn2", "space_group": "P3m1", "property": "Bader charges", "method": {"name": "r²SCAN, with Bader's analysis of the density", "program": "our DFT code", "known_error": "In our tests on over 100 crystals, our DFT code's and VASP's mean charges of an element differed by 0.01 e in the median, and by about 0.3 e at most, in perchlorates, where our DFT code's match a calculation with all the electrons."}, "notes": ["Sites are numbered by element in the order of the structure's list, and are given only where an element's atoms differ by 0.05 e or more.", "A Bader charge is not an oxidation state: in a salt it's usually smaller, and in an alloy it also counts how the atoms share the space.", "Our own script averages the atoms' charges, and gives any maximum of the density on a bond between two like atoms of a non-metal or metalloid to those atoms.", "Electrons between the atoms, as in an electride, count as an atom's unless the density has a maximum there.", "The values leave out spin–orbit coupling.", "The remaining notes are on the crystal's structure and ground state.", "r²SCAN puts the magnetic metals Cr, Fe and Co too low in energy beside many of their compounds, so one that has been made can seem unstable, most of all where that element is among its competing phases.", "r²SCAN can give a metal moments that are too large, or that the real one lacks, and can choose the wrong order."], "caution": "The crystal's structure or ground state is in some doubt; see the notes after the results.", "values": {"mean_charges_e": {"Sc": 1.53, "Co": -0.62, "Ag": -0.9, "Sn": -0.77}, "charges_of_unlike_sites_e": {"Sn1": -0.66, "Sn2": -0.88}, "mean_basin_volumes_Å3": {"Sc": 12.2, "Co": 18.5, "Ag": 23.1, "Sn": 27.2}}, "structure": {"cell": {"a": 4.489, "c": 6.897}, "sites": [["Sc", "1a", 0, 0, 0], ["Sc", "1a", 0, 0, 0.4762], ["Co", "1b", "1/3", "2/3", 0.1785], ["Ag", "1c", "2/3", "1/3", 0.6627], ["Sn", "1b", "1/3", "2/3", 0.7797], ["Sn", "1c", "2/3", "1/3", 0.2489]], "relaxed_in": "r²SCAN", "starting_structure": "a calculated one, made by putting other elements into a structure from the Materials Project or the Crystallography Open Database and relaxing it with the learned potential PET-OMat"}, "ground_state": {"method": "r²SCAN", "program": "our DFT code", "energy_above_hull_meV_per_atom": 39, "magnetic_order": "antiferromagnetic"}, "notes_on_the_results": {"notes": ["The remaining notes are on the crystal's structure and ground state.", "In its magnetic order, a distortion shifts atoms by up to 0.02 Å, which is averaged out in the structure that is given."]}, "run_times": {"this_property": ["Our DFT code, r²SCAN single point with Bader charges (12 atoms, 576 k-points, spin-polarised): 1.8 min on 16 vCPUs (AMD EPYC)."]}}